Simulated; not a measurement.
{"formula": "Rb2TiTeO6", "space_group": "R3", "property": "phonon spectrum", "method": {"name": "harmonic phonons by finite displacements in r²SCAN", "program": "The DFT code for the forces and phonopy 4.13 for the dynamical matrices, with our own scripts for the force constants, their interpolation and the sums", "known_error": "In our tests of r²SCAN on insulators without moments, the highest optical frequency at Γ, without any longitudinal shift, was typically 1.3% from the measured one (91 crystals) and the entropy at 298 K 1.2% (62), with nine in ten within about 6 and 4%, but one soft polar mode was 30% too low. Those tests had phonopy's usual interpolation, and not this one, which hasn't been tested against measurement. It's least sure for the softest sound waves, which it can make too stiff or too soft, and so for the displacements, above all in layers, chains or molecules."}, "notes": ["The force constants are from frozen waves at 4 distinct wavevectors, on a superlattice that is at least 10 Å across.", "The LO–TO splitting is from Born charges and ε∞ found by perturbation theory with r²SCAN.", "The optical frequencies at Γ are without the shift of the longitudinal modes.", "The sums over the modes are given whether or not the crystal survives to each temperature, and leave out anharmonicity and thermal expansion.", "An instability between the calculated wavevectors could be missed, as could a weak one to a uniform strain.", "The Debye temperature is that of a Debye spectrum with the same mean frequency, and can lie far from the usual one, which rests on the sound waves.", "Wavevectors q are in the reciprocal axes of the conventional cell.", "The values leave out spin–orbit coupling.", "The remaining notes are on the crystal's structure and ground state.", "The gap in r²SCAN is typically 20 to 30% too narrow, by our tests."], "structure": {"cell": {"a": 5.356, "c": 19.239}, "sites": [["Rb", "3a", 0, 0, 0], ["Rb", "3a", 0, 0, 0.2756], ["Ti", "3a", 0, 0, 0.4733], ["Te", "3a", 0, 0, 0.8009], ["O", "9b", 0.0818, 0.3353, 0.4114], ["O", "9b", 0.0808, 0.7382, 0.5276]], "relaxed_in": "r²SCAN", "starting_structure": "a calculated one, made by putting other elements into a structure from the Materials Project or the Crystallography Open Database and relaxing it with the learned potential PET-OMat"}, "values": {"has_imaginary_modes": false, "highest_frequency_cm-1": 697, "optical_frequencies_at_gamma_cm-1": [97, 101, 101, 105, 124, 124, 160, 187, 187, 228, 253, 324, 324, 358, 358, 410, 410, 471, 471, 543, 543, 546, 602, 655, 666, 666, 681], "highest_longitudinal_frequency_at_gamma_cm-1": 697, "frequencies_at_zone_boundary_cm-1": {"q = (1/2, 0, 1/2)": [44, 56, 74, 82, 97, 115, 129, 131, 149, 193, 208, 214, 229, 260, 290, 297, 358, 369, 430, 436, 468, 520, 546, 571, 582, 626, 652, 670, 683, 696], "q = (0, 0, 3/2)": [52, 52, 72, 77, 77, 102, 126, 131, 131, 158, 186, 186, 232, 248, 324, 324, 358, 358, 410, 410, 471, 471, 541, 541, 558, 653, 667, 667, 668, 688], "q = (0, 1/2, 1)": [60, 66, 70, 85, 96, 105, 114, 136, 156, 189, 207, 214, 229, 262, 292, 297, 359, 370, 430, 434, 468, 524, 549, 575, 584, 620, 652, 670, 683, 687]}, "dispersion_cm-1": {"(ζ, 0, 0)": {"ζ = 0": [0, 0, 0, 97, 101, 105, 105, 124, 124, 160, 187, 190, 228, 253, 324, 340, 358, 374, 410, 438, 471, 533, 543, 546, 602, 634, 655, 666, 681, 697], "ζ = 3/4*": [44, 55, 75, 90, 96, 107, 119, 124, 144, 157, 199, 204, 230, 254, 308, 324, 360, 371, 416, 430, 472, 525, 540, 561, 578, 624, 654, 669, 677, 689], "ζ = 3/2": [60, 66, 70, 85, 96, 105, 114, 136, 156, 189, 207, 214, 229, 262, 292, 297, 359, 370, 430, 434, 468, 524, 549, 575, 584, 620, 652, 670, 683, 687]}, "(ζ, ζ, 0)": {"ζ = 0": [0, 0, 0, 97, 101, 105, 105, 124, 124, 160, 187, 190, 228, 253, 324, 340, 358, 374, 410, 438, 471, 533, 543, 546, 602, 634, 655, 666, 681, 697], "ζ = 1/3*": [50, 76, 78, 96, 104, 116, 124, 134, 149, 198, 200, 215, 232, 239, 310, 312, 340, 365, 432, 437, 471, 516, 567, 570, 577, 620, 650, 675, 682, 685], "ζ = 1/2": [60, 66, 70, 85, 96, 105, 114, 136, 156, 189, 207, 214, 229, 262, 292, 297, 359, 370, 430, 434, 468, 524, 549, 575, 584, 620, 652, 670, 683, 687]}, "(0, 0, ζ)": {"ζ = 0": [0, 0, 0, 98, 101, 101, 124, 124, 142, 160, 187, 187, 228, 255, 324, 324, 358, 358, 410, 410, 471, 471, 543, 543, 558, 652, 666, 666, 668, 688], "ζ = 3/4*": [32, 32, 50, 89, 93, 97, 126, 129, 137, 159, 186, 187, 230, 252, 324, 324, 358, 359, 409, 410, 471, 471, 542, 542, 558, 653, 666, 666, 668, 688], "ζ = 3/2": [52, 52, 72, 77, 77, 102, 126, 131, 131, 158, 186, 186, 232, 248, 324, 324, 358, 358, 410, 410, 471, 471, 541, 541, 558, 653, 667, 667, 668, 688]}}, "density_of_states": {"bin_width_cm-1": 40, "percent_of_modes": [1, 9, 12, 9, 4, 9, 3, 5, 5, 4, 7, 3, 1, 6, 6, 3, 8, 6]}, "mean_frequency_cm-1": 338, "mean_frequency_by_element_cm-1": {"Rb": 101, "Ti": 314, "Te": 241, "O": 437}, "debye_temperature_of_the_mean_frequency_K": 649, "widest_gap_cm-1": 35, "branch_groups": [{"branches": 12, "range_cm-1": [0, 215], "kinetic_energy_percent": {"Rb": 49, "O": 27, "Te": 16}}, {"branches": 1, "range_cm-1": [228, 232], "kinetic_energy_percent": {"O": 92}}, {"branches": 1, "range_cm-1": [239, 262], "kinetic_energy_percent": {"O": 78, "Te": 11}}, {"branches": 4, "range_cm-1": [290, 374], "kinetic_energy_percent": {"O": 61, "Ti": 29}}, {"branches": 2, "range_cm-1": [409, 441], "kinetic_energy_percent": {"O": 84, "Te": 10}}, {"branches": 10, "range_cm-1": [468, 697], "kinetic_energy_percent": {"O": 90}}], "zero_point_energy_meV_per_atom": 62.9, "vibrational_free_energy_meV_per_atom": {"50 K": 62, "100 K": 60, "200 K": 48, "298 K": 28, "600 K": -68, "1000 K": -252}, "vibrational_entropy_J_per_K_mol_atoms": {"50 K": 2.4, "100 K": 7.1, "200 K": 15.7, "298 K": 22.7, "600 K": 37.8, "1000 K": 49.9}, "isochoric_heat_capacity_J_per_K_mol_atoms": {"50 K": 4.5, "100 K": 9.3, "200 K": 15.7, "298 K": 19.3, "600 K": 23.2, "1000 K": 24.3}, "isochoric_specific_heat_at_298_K_J_per_g_K": 0.437, "mean_on_site_force_constant_N_per_m": {"Rb": 61, "Ti": 352, "Te": 688, "O": 214}, "rms_displacement_along_one_axis_at_298_K_Å": {"Rb": 0.115, "Ti": 0.081, "Te": 0.073, "O": 0.098}, "rms_displacement_along_one_axis_at_0_K_Å": {"Rb": 0.048, "Ti": 0.041, "Te": 0.031, "O": 0.058}, "rms_displacement_by_axis_at_298_K_Å": {"Rb": {"c": 0.111, "perpendicular to c": 0.116}, "Ti": {"c": 0.1, "perpendicular to c": 0.07}, "Te": {"c": 0.085, "perpendicular to c": 0.066}, "O": {"c": 0.1, "perpendicular to c": 0.097}}}, "ground_state": {"method": "r²SCAN", "program": "dft", "energy_above_hull_meV_per_atom": 9, "magnetic_order": "none"}, "notes_on_the_results": {"notes": ["For the interpolation, each force constant, apart from the dipoles' part, which is summed by Ewald's method, is shared among its pair's periodic images, with weights that fall as the seventh power of their distance, and the shares are then adjusted to meet Born and Huang's conditions of rotational invariance and zero stress. That leaves the modes at the superlattice's own wavevectors as they were calculated.", "The zone's boundary is listed only where a wave doubles the cell. The softest mode there has 53% of its kinetic energy on Rb, 22% on O and 20% on Te, and moves the atoms mostly perpendicular to c.", "The dispersion's lines are in the reciprocal axes of the conventional cell, and run from Γ up to the wave that doubles the primitive cell. A point with * is interpolated, which is least sure for the lowest branches, and can make a real mode imaginary, or an imaginary one real. At ζ = 0 the longitudinal modes have their shift for that direction."]}, "run_times": {"this_property": ["r²SCAN single point, 21 runs (10 atoms, 128 k-points): 6 to 11 s each on 4 vCPUs (AMD EPYC), summing to 3.5 min.", "r²SCAN single point, 72 runs (20 atoms, 64 k-points): 11 to 42 s each on 16 vCPUs (Intel Xeon), summing to 20 min.", "r²SCAN DFPT permittivity and Born charges with their ground state (10 atoms, 100 k-points, further k-points of its own for the field's response): 21 s on 16 vCPUs (Intel Xeon).", "phonopy, phonon spectrum and thermal properties from given force constants (10 atoms): 4 s on 4 vCPUs (AMD EPYC).", "phonopy, phonon spectrum and thermal properties from given force constants (10 atoms): 25 s on 1 vCPU (Intel Xeon).", "phonopy, phonon density of states from given force constants (10 atoms): 11 s on 1 vCPU (Intel Xeon).", "phonopy, phonon dispersion from given force constants (10 atoms): 1 s on 1 vCPU (Intel Xeon).", "Together these used 5.7 vCPU-hours."]}}